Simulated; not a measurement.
{"material": "amorphous SiO₂/largely crystalline HfO₂ with an oxide layer of V, at 10.9×10¹⁴ cations/cm²", "family": "thinner and thicker dipole layers between amorphous silica and largely crystalline hafnia", "design": {"dopant": "V", "codopant": null, "share": 50, "cations": 12}, "added_cations_1e14_per_cm2": {"V": 10.88}, "method": "Learned potentials made this structure. NEP89 quenched the two films, and PET-MAD relaxed them, and then, with every mass set to 25 u, melted the middle of the stack at 5000 K, held it at 3200 K for 4.5 ps, cooled it to 1400 K in 9 ps and then to 100 K, and relaxed it. r²SCAN at 500 eV (PAW, Γ point, dipole correction) then relaxed it for up to 12 steps, towards 0.12 eV/Å. Atoms tagged 0 stayed where the potentials put them, and those tagged 2 moved as one body. The undoped stacks' and crystalline oxides' values were calculated beforehand in the DFT code, with the same PAW files. A threshold shift is the vacuum step of a blank, which is the same stack with a layer of HfO₂, less this stack's. Each film's order is measured by the strongest Bragg peak of its outermost 12 cations, which is 1 in a perfect crystal. With only that many atoms, even a glass has a sizeable peak by chance. They are mostly atoms that are held during the melt, so either film can be less ordered nearer the layer. A cell counts only if a chain of bonds to oxygen joins the silica to the hafnia. By our own rule, a bond is within 1.25 times the sum of two covalent radii, or 3.1 Å for Ag, Cd, Hg, Tl, Pb, Bi and Po. This test wasn't applied to the blank's cells, or to those of the check against measurements. The blank's layer has as many cations as this one. What HSE06 adds to the blank is taken from a blank with eight.", "check_against_measurements": "At this dose the method failed its check. With La, Al and Y, mean shifts from the blank were 0.37 V off, where predicting no shift gives 0.29, though the three came out in the measured order. From the stack with no layer, which wasn't the check's zero, they were 0.20 V off. The measured values were interpolated or scaled from other doses, and the other elements and quantities are unchecked at this one. No measured shift was compared for V.", "limits": "There is no silicon channel, gate metal or fixed charge, and the layer was put at the interface by hand. The potentials have no explicit long-range electrostatics. PET-MAD's energies favour large dipoles more than r²SCAN's do, so it probably exaggerates differences between layers. The slab's free faces can set its gap. The melt's height is fixed by an assumed volume for each oxide, which the added thickness mostly repeats.", "zero_of_the_shifts": "The blank only adds HfO₂ to HfO₂, which should shift nothing, yet its vacuum step lies 0.41 ± 0.05 V from that of the stack with no layer, for an unknown cause. So the zero of these shifts is unsure by about that much, and those from the blank were mostly more negative than the measured ones.", "threshold_shift_of_all_cells_V": {"mean": -0.652, "standard_error": 0.079, "cells": 111, "mean_from_the_stack_with_no_layer": -0.259}, "r2SCAN": {"vacuum_step_hafnia_less_silica_eV": -1.197, "slab_gap_eV": 2.213, "highest_filled_state_shares": {"O": 0.95, "Si": 0.0, "Hf": 0.05, "V": 0.0}, "lowest_empty_state_shares": {"O": 0.25, "Si": 0.0, "Hf": 0.01, "V": 0.74}, "threshold_shift_V": 0.497, "largest_force_left_eV_per_angstrom": 0.109, "dopants": {"V": {"effective_coordination_number": 3.76, "oxygen_bond_angstrom": 1.716, "share_of_its_oxygens_on_Si": 0.2, "share_of_its_oxygens_on_Hf": 0.44}}, "strongest_Bragg_peak_of_the_outermost": {"Hf": 1.0, "Si": 0.61}, "fewest_bonds_to_cut_to_part_the_films": 5, "Si_O_Si_bridges": 44, "oxygens_on_one_Si": 8, "O_O_bonds": 0}, "structure_from_the_learned_potentials": {"cell_angstrom": [10.5, 10.5, 32.0], "elements": "O O O O O O Si Si O Si Si O Si Si O O O Si O O O O O Si O Si O O O O O O Si O O Si Si Si O Si O O O O Si O O O Si O O Si Si Si O Si O O O Si O Si O O O Si O O O Si O O O Hf O Hf O O Hf O O O O O Hf Hf O O O O O O Hf O Hf O O O O Hf O O O O O O Hf Hf Hf Hf O O Hf O O O Hf Hf O O O Hf O O O Hf Hf Hf O Hf O O O Hf Hf O O Hf O O O O O Hf O V V O O V O O O O O O O O O O V O O O V O O O O V O V O V V O O V O V O O O O O V", "tags": "010010110101110000001111100001100101110110010101000011100010001111111111211221122212122212112112111122211112121122222122212122222121121112112111111111111111111111111111111111111111111111", "positions_angstrom": [[6.141, 8.973, 7.515], [0.979, 3.953, 13.409], [9.391, 1.949, 9.275], [10.166, 5.298, 6.469], [0.96, 7.724, 10.042], [6.963, 2.756, 8.627], [8.333, 3.192, 9.406], [1.284, 9.394, 13.283], [1.742, 6.793, 5.697], [4.833, 8.658, 10.505], [8.683, 5.002, 7.075], [8.713, 0.628, 11.346], [10.35, 3.126, 14.203], [5.767, 0.978, 13.851], [5.403, 3.307, 6.669], [3.148, 7.397, 7.873], [1.824, 9.548, 8.198], [3.17, 6.574, 6.469], [3.683, 3.306, 8.647], [4.172, 9.455, 9.264], [6.46, 8.594, 10.633], [9.343, 2.495, 13.13], [8.945, 7.438, 10.813], [3.475, 3.301, 10.298], [4.394, 7.074, 10.435], [0.199, 6.823, 6.219], [8.494, 9.266, 6.791], [4.538, 7.1, 5.74], [6.724, 8.22, 5.22], [3.513, 1.744, 10.817], [2.76, 5.766, 12.773], [7.877, 6.436, 6.854], [0.592, 8.653, 8.785], [2.096, 3.948, 10.929], [10.077, 9.801, 9.268], [9.024, 0.428, 9.75], [10.499, 7.348, 11.292], [6.282, 8.321, 13.854], [7.638, 0.006, 9.029], [7.404, 7.429, 11.289], [0.533, 1.984, 15.095], [3.407, 5.007, 6.72], [8.854, 4.558, 8.648], [0.344, 5.831, 11.727], [5.357, 8.448, 6.158], [9.001, 7.057, 15.721], [4.016, 9.436, 6.5], [6.229, 9.923, 13.904], [8.147, 7.855, 6.009], [7.968, 3.675, 6.389], [6.979, 1.038, 6.682], [7.304, 10.127, 7.502], [3.486, 0.553, 11.953], [5.264, 5.698, 10.167], [6.444, 7.783, 15.384], [4.506, 4.257, 7.636], [0.11, 7.644, 7.621], [5.345, 5.358, 8.549], [7.448, 7.722, 12.894], [3.329, 9.028, 7.948], [9.567, 7.525, 5.241], [6.842, 2.643, 7.017], [8.003, 3.206, 11.0], [0.392, 10.015, 14.46], [4.28, 9.663, 11.65], [8.216, 2.007, 12.104], [4.636, 4.344, 10.831], [4.289, 1.165, 13.213], [6.728, 6.015, 10.814], [1.556, 4.848, 12.187], [0.29, 8.454, 12.421], [1.981, 0.085, 12.382], [10.288, 3.613, 26.779], [9.301, 1.53, 19.27], [1.409, 8.255, 21.162], [10.286, 10.303, 25.253], [5.036, 9.185, 24.966], [3.286, 7.819, 22.75], [5.064, 6.8, 22.638], [5.036, 6.463, 24.767], [5.037, 3.933, 24.957], [6.784, 3.614, 26.776], [3.455, 2.606, 23.288], [8.536, 9.188, 24.96], [5.178, 1.278, 22.666], [6.786, 5.052, 25.247], [10.289, 6.419, 26.718], [10.284, 1.17, 26.73], [6.786, 2.687, 22.65], [1.535, 9.183, 24.962], [10.196, 7.894, 22.987], [2.966, 3.286, 18.919], [1.535, 7.711, 26.35], [3.412, 0.063, 23.028], [8.91, 6.769, 19.457], [8.537, 3.938, 24.964], [8.875, 8.098, 20.882], [4.769, 5.169, 21.432], [6.797, 6.447, 20.109], [3.126, 9.314, 21.304], [5.044, 1.212, 24.769], [8.536, 6.466, 24.764], [3.283, 8.859, 26.78], [6.839, 0.208, 23.115], [1.568, 0.279, 21.278], [0.268, 1.398, 17.685], [6.628, 4.145, 21.18], [1.536, 2.464, 26.355], [8.424, 6.821, 22.665], [5.036, 7.712, 26.353], [3.065, 5.224, 23.115], [10.366, 9.984, 19.345], [10.288, 5.05, 25.247], [3.287, 6.417, 26.722], [1.541, 6.46, 24.764], [10.284, 8.861, 26.777], [3.286, 10.298, 25.252], [10.309, 9.454, 21.546], [6.785, 6.42, 26.721], [6.786, 8.862, 26.779], [8.537, 1.218, 24.769], [1.549, 1.577, 22.748], [1.538, 3.931, 24.96], [8.991, 0.482, 21.049], [3.287, 3.611, 26.777], [3.287, 5.049, 25.247], [8.535, 7.716, 26.349], [5.038, 2.466, 26.351], [3.289, 1.169, 26.722], [8.47, 1.542, 22.648], [1.532, 1.211, 24.772], [10.315, 0.14, 23.196], [5.787, 9.152, 18.649], [6.786, 10.304, 25.254], [10.321, 4.104, 21.291], [10.278, 2.612, 22.713], [6.84, 5.307, 22.98], [8.537, 2.465, 26.356], [3.923, 10.174, 16.099], [8.461, 2.936, 20.732], [6.791, 1.171, 26.729], [10.281, 5.279, 23.126], [6.724, 7.841, 22.727], [1.355, 6.707, 22.575], [7.674, 7.52, 18.023], [5.731, 0.236, 19.25], [3.419, 6.995, 13.87], [1.949, 3.316, 21.503], [8.683, 5.411, 21.021], [4.314, 4.528, 18.355], [2.402, 8.428, 13.95], [9.491, 4.039, 15.285], [0.303, 7.402, 18.621], [8.487, 2.854, 17.688], [9.002, 0.359, 16.064], [4.949, 7.62, 13.256], [7.321, 5.118, 16.581], [4.818, 1.186, 18.16], [7.258, 0.863, 19.175], [1.036, 4.017, 17.211], [3.5, 3.815, 22.036], [6.863, 1.764, 12.953], [2.639, 5.715, 18.33], [0.319, 2.868, 19.602], [8.798, 4.247, 16.875], [4.543, 3.984, 16.895], [9.6, 5.286, 18.068], [5.729, 4.071, 19.226], [0.91, 5.709, 20.885], [7.58, 6.914, 16.372], [4.928, 0.13, 20.838], [4.22, 1.169, 16.476], [2.648, 1.899, 16.775], [0.07, 0.472, 15.927], [1.106, 5.905, 17.687], [2.612, 9.346, 19.142], [4.625, 7.844, 20.627], [1.578, 2.697, 18.043], [3.723, 6.407, 15.293], [5.673, 7.44, 19.296], [4.808, 2.802, 21.263], [1.237, 6.483, 16.233], [5.542, 1.63, 15.334], [1.0, 9.581, 16.937], [4.945, 6.428, 18.228], [1.064, 9.074, 18.517]]}, "structure_after_r2SCAN": {"cell_angstrom": [10.5, 10.5, 32.0], "elements": "O O O O O O Si Si O Si Si O Si Si O O O Si O O O O O Si O Si O O O O O O Si O O Si Si Si O Si O O O O Si O O O Si O O Si Si Si O Si O O O Si O Si O O O Si O O O Si O O O Hf O Hf O O Hf O O O O O Hf Hf O O O O O O Hf O Hf O O O O Hf O O O O O O Hf Hf Hf Hf O O Hf O O O Hf Hf O O O Hf O O O Hf Hf Hf O Hf O O O Hf Hf O O Hf O O O O O Hf O V V O O V O O O O O O O O O O V O O O V O O O O V O V O V V O O V O V O O O O O V", "tags": "010010110101110000001111100001100101110110010101000011100010001111111111211221122212122212112112111122211112121122222122212122222121121112112111111111111111111111111111111111111111111111", "positions_angstrom": [[6.141, 8.973, 7.515], [1.026, 3.787, 13.233], [9.391, 1.949, 9.275], [10.166, 5.298, 6.469], [0.996, 7.744, 10.047], [6.963, 2.756, 8.627], [8.339, 3.193, 9.402], [1.344, 9.323, 13.273], [1.742, 6.793, 5.697], [4.864, 8.646, 10.487], [8.683, 5.002, 7.075], [8.768, 0.637, 11.345], [10.437, 3.053, 14.153], [5.818, 0.906, 13.772], [5.403, 3.307, 6.669], [3.148, 7.397, 7.873], [1.824, 9.548, 8.198], [3.17, 6.574, 6.469], [3.683, 3.306, 8.647], [4.172, 9.455, 9.264], [6.494, 8.567, 10.6], [9.249, 2.469, 13.242], [8.993, 7.4, 10.748], [3.509, 3.284, 10.29], [4.414, 7.062, 10.435], [0.199, 6.823, 6.219], [8.494, 9.266, 6.791], [4.538, 7.1, 5.74], [6.724, 8.22, 5.22], [3.545, 1.742, 10.859], [2.837, 5.649, 12.775], [7.877, 6.436, 6.854], [0.592, 8.653, 8.785], [2.121, 3.965, 10.833], [10.077, 9.801, 9.268], [9.03, 0.429, 9.745], [10.53, 7.341, 11.286], [6.408, 8.263, 13.817], [7.638, 0.006, 9.029], [7.453, 7.4, 11.235], [0.615, 1.914, 15.042], [3.407, 5.007, 6.72], [8.854, 4.558, 8.648], [0.411, 5.837, 11.736], [5.357, 8.448, 6.158], [9.282, 7.129, 15.532], [4.016, 9.436, 6.5], [6.318, 9.864, 13.828], [8.147, 7.855, 6.009], [7.968, 3.675, 6.389], [6.979, 1.038, 6.682], [7.304, 10.127, 7.502], [3.504, 0.516, 11.96], [5.28, 5.683, 10.165], [6.658, 7.748, 15.343], [4.506, 4.257, 7.636], [0.11, 7.644, 7.621], [5.345, 5.358, 8.549], [7.56, 7.681, 12.837], [3.329, 9.028, 7.948], [9.567, 7.525, 5.241], [6.842, 2.643, 7.017], [8.063, 3.225, 11.004], [0.578, 9.914, 14.546], [4.321, 9.643, 11.64], [8.23, 2.004, 12.09], [4.673, 4.321, 10.829], [4.288, 1.072, 13.263], [6.755, 5.992, 10.786], [1.606, 4.812, 12.129], [0.274, 8.446, 12.432], [1.997, 0.03, 12.359], [10.875, 3.7, 26.706], [9.783, 1.605, 19.21], [1.982, 8.329, 21.093], [10.873, 10.39, 25.18], [5.624, 9.272, 24.893], [3.873, 7.898, 22.682], [5.655, 6.873, 22.571], [5.623, 6.55, 24.694], [5.624, 4.02, 24.884], [7.372, 3.701, 26.703], [4.041, 2.693, 23.231], [9.123, 9.275, 24.888], [5.756, 1.359, 22.597], [7.373, 5.139, 25.174], [10.876, 6.506, 26.646], [10.871, 1.257, 26.657], [7.342, 2.774, 22.574], [2.122, 9.27, 24.889], [10.77, 7.972, 22.904], [3.448, 3.36, 18.791], [2.123, 7.798, 26.278], [3.98, 0.15, 22.963], [9.411, 6.885, 19.358], [9.124, 4.025, 24.892], [9.427, 8.193, 20.792], [5.327, 5.244, 21.371], [7.35, 6.474, 19.992], [3.697, 9.39, 21.245], [5.631, 1.299, 24.696], [9.123, 6.552, 24.691], [3.87, 8.946, 26.708], [7.418, 0.302, 23.041], [2.147, 0.352, 21.208], [0.67, 1.453, 17.63], [7.156, 4.211, 21.079], [2.123, 2.551, 26.282], [9.012, 6.896, 22.581], [5.623, 7.799, 26.28], [3.64, 5.294, 23.047], [10.966, 10.045, 19.308], [10.876, 5.137, 25.174], [3.874, 6.504, 26.65], [2.128, 6.547, 24.692], [10.872, 8.947, 26.705], [3.873, 10.384, 25.18], [10.879, 9.529, 21.48], [7.373, 6.507, 26.649], [7.374, 8.948, 26.706], [9.124, 1.305, 24.697], [2.121, 1.644, 22.676], [2.125, 4.018, 24.888], [9.555, 0.568, 20.987], [3.875, 3.698, 26.705], [3.874, 5.136, 25.175], [9.123, 7.802, 26.276], [5.625, 2.553, 26.279], [3.876, 1.256, 26.649], [9.037, 1.642, 22.581], [2.12, 1.298, 24.699], [10.904, 0.229, 23.122], [6.312, 9.24, 18.579], [7.374, 10.39, 25.181], [10.91, 4.207, 21.225], [10.855, 2.698, 22.617], [7.429, 5.385, 22.872], [9.124, 2.552, 26.283], [4.299, 10.059, 16.195], [9.005, 3.042, 20.656], [7.378, 1.258, 26.657], [10.86, 5.362, 23.047], [7.312, 7.915, 22.652], [1.956, 6.785, 22.502], [8.139, 7.638, 17.928], [6.229, 0.315, 19.184], [3.543, 6.911, 13.804], [2.543, 3.35, 21.413], [9.314, 5.538, 20.915], [4.795, 4.621, 18.233], [2.504, 8.322, 13.808], [9.806, 4.126, 15.246], [0.839, 7.442, 18.599], [8.904, 2.944, 17.666], [9.34, 0.174, 16.354], [5.08, 7.548, 13.214], [7.707, 5.216, 16.611], [5.296, 1.252, 18.102], [7.747, 0.969, 19.164], [1.509, 4.065, 17.11], [4.074, 3.884, 21.971], [6.804, 1.713, 12.782], [3.13, 5.789, 18.104], [0.849, 2.934, 19.519], [9.185, 4.338, 16.852], [5.045, 4.096, 16.776], [10.078, 5.362, 17.993], [6.199, 4.166, 19.13], [1.604, 5.738, 20.843], [7.918, 6.996, 16.297], [5.471, 0.203, 20.779], [4.554, 1.086, 16.481], [3.008, 1.849, 16.72], [0.364, 0.425, 16.007], [1.543, 5.963, 17.587], [3.201, 9.41, 19.093], [5.226, 7.912, 20.564], [2.029, 2.772, 17.995], [3.869, 6.376, 15.239], [6.231, 7.513, 19.205], [5.37, 2.873, 21.174], [1.506, 6.57, 16.141], [5.75, 1.58, 15.254], [1.518, 9.647, 16.933], [5.453, 6.518, 18.156], [1.642, 9.11, 18.501]]}, "notes_on_the_results": {"note": "This is one small cell. Its step scatters from cell to cell by 0.6 to 1.2 V, depending on the layer, so only the mean of many is a prediction. A state's shares are as the DFT code divides it among the atoms, and another division would give other shares. In 27 of the 111 cells in the mean, cutting 3 bonds or fewer would part the two films. The other 84 have a mean shift of −0.61 ± 0.08 V."}, "run_times": ["melt and quench of 2 cells with the learned potential PET-MAD, 64 runs (186 atoms): 2,496 to 8,073 s each on 4 vCPUs (AMD EPYC, Intel Xeon).", "r²SCAN relaxation, 127 runs (186 atoms): 136 to 1,476 s each on 16 vCPUs (AMD EPYC, Intel Xeon).", "HSE06 single point, 4 runs (186 atoms): 783 to 1,793 s each on 16 vCPUs (AMD EPYC, Intel Xeon)."]}